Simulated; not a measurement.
{"formula": "Ta5NbC4", "space_group": "C2/m", "property": "electric field gradients and quadrupole couplings", "method": {"name": "r²SCAN", "program": "dft", "known_error": "In our tests on 74 crystals, 83 quadrupole couplings of various elements lay typically 10% from the measured ones, and within 25% four times in five, though small ones can be far off."}, "notes": ["The gradients are for atoms at rest. Vzz is the tensor's principal value of largest size. A coupling is the size of eQVzz/h, for the isotope's tabulated quadrupole moment Q (Stone, IAEA, INDC(NDS)-0833, 2021). A site's number counts its element's sites in the structure's order.", "Spin–orbit coupling is left out, which can move the gradients at and beside Ta. In our tests it moved some heavy elements' by next to nothing, and Bi's in Bi₂Se₃ by over half."], "structure": {"cell": {"a": 13.637, "b": 3.111, "c": 6.247, "beta": 103.75}, "sites": [["Ta", "2a", 0, 0, 0], ["Ta", "4i", 0.3328, 0, 0.1714], ["Ta", "4i", 0.3345, 0, 0.6571], ["Nb", "2c", 0, 0, 0.5], ["C", "4i", 0.1673, 0, 0.5853], ["C", "4i", 0.4967, 0, 0.245]], "relaxed_in": "r²SCAN", "starting_structure": "a calculated one from the Alexandria database"}, "values": {"sites": {"Ta1": {"Vzz_1e21_V_per_m2": 26.4, "asymmetry": 0.02, "isotope": "181Ta", "quadrupole_coupling_size_MHz": 2026, "highest_NQR_line_MHz": 434}, "Ta2": {"Vzz_1e21_V_per_m2": -7.25, "asymmetry": 0.78, "isotope": "181Ta", "quadrupole_coupling_size_MHz": 556, "highest_NQR_line_MHz": 111}, "Ta3": {"Vzz_1e21_V_per_m2": -9.25, "asymmetry": 0.23, "isotope": "181Ta", "quadrupole_coupling_size_MHz": 709, "highest_NQR_line_MHz": 151}, "Nb": {"Vzz_1e21_V_per_m2": -0.9, "asymmetry": 0.28, "Vzz_axis": "towards a neighbouring C", "isotope": "93Nb", "quadrupole_coupling_size_MHz": 6.93, "highest_NQR_line_MHz": 1.15}, "C1": {"Vzz_1e21_V_per_m2": 0.56, "asymmetry": 0.3}, "C2": {"Vzz_1e21_V_per_m2": 0.23, "asymmetry": 0.06}}}, "ground_state": {"method": "r²SCAN", "program": "dft", "energy_above_hull_meV_per_atom": 85, "magnetic_order": "none"}, "notes_on_the_results": {"notes": ["By Löwdin's projections, Nb's d orbitals hold 3.99 electrons, and dxy + dx²−y² − (dxz + dyz)/2 − dz² is −0.10, with z along the axis of Vzz. These counts move charge from anions to cations, so they compare only between sites with like neighbours, and to about 0.03 electron. A positive imbalance makes Vzz more positive, but uneven p orbitals, which aren't counted, often outweigh it.", "At Ta1, Ta2, Ta3, C1 and C2, a coarser mesh of k-points may change the gradient by up to a quarter, or by 0.04 × 10²¹ V/m² where it is small."]}, "run_times": {"this_property": ["r²SCAN single point with electric field gradients, 2 runs (10 atoms): 15 s (1,440 k-points) and 28 s (3,159 k-points) on 16 vCPUs (AMD EPYC).", "r²SCAN single point (10 atoms, 756 k-points): 12 s on 16 vCPUs (AMD EPYC).", "Together these used 15 vCPU-minutes."]}}